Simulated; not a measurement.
{"formula": "C14H15BrO3", "space_group": "P2_1", "property": "effective masses", "method": {"name": "r²SCAN+rVV10 without spin–orbit coupling or phonons, as the bare bands' conductivity masses, averaged over each edge's carriers at 300 K", "program": "The DFT code and BoltzTraP2 26.3.1"}, "notes": ["A carrier's mass is the harmonic mean over directions.", "The distance to the next band is the least at one k-point, among the states within 0.1 eV of the edge.", "A density-of-states mass gives the effective density of states at 300 K, and can lie under the conductivity mass where a band isn't parabolic.", "Values are capped at 50 mₑ. A heavier mass is only rough, and the interpolation's noise can make it far too light.", "Coordinates of k are in the reciprocal axes of the conventional cell.", "The remaining notes are on the crystal's structure and ground state.", "In a crystal of molecules, the gap in r²SCAN+rVV10 was typically 35 to 45% narrower than by G₀W₀ in our tests."], "values": {"electron_mass_mₑ": "over 50", "electron_masses_by_direction_mₑ": {"at 6° from a": "over 50", "along b": "over 50", "at 6° from the normal to the ab plane": "over 50"}, "electron_density_of_states_mass_mₑ": 24, "effective_density_of_conduction_states_at_300_K_per_cm3": 3e+21, "conduction_bottom_at": "zone-boundary point k = (0, 0.5, 0)", "distance_to_the_next_conduction_band_eV": 0.0, "hole_mass_mₑ": 12, "hole_masses_by_direction_mₑ": {"at 3° from a": 7.8, "along b": 8.4, "at 3° from the normal to the ab plane": "over 50"}, "hole_density_of_states_mass_mₑ": 9.2, "effective_density_of_valence_states_at_300_K_per_cm3": 7e+20, "valence_top_at": "zone-boundary point k = (0, 0, 0.5)", "distance_to_the_next_valence_band_eV": 0.0}, "structure": {"cell": {"a": 7.708, "b": 10.75, "c": 8.448, "beta": 116.17}, "sites": [["C", "2a", 0.0256, 0, 0.3384], ["C", "2a", 0.0509, 0.7408, 0.3542], ["C", "2a", 0.0944, 0.3008, 0.621], ["C", "2a", 0.1079, 0.4302, 0.6291], ["C", "2a", 0.1708, 0.9405, 0.3128], ["C", "2a", 0.1845, 0.8107, 0.3204], ["C", "2a", 0.2163, 0.3483, 0.101], ["C", "2a", 0.2432, 0.209, 0.1235], ["C", "2a", 0.3371, 0.7518, 0.2861], ["C", "2a", 0.3755, 0.6132, 0.3284], ["C", "2a", 0.4016, 0.4142, 0.2184], ["C", "2a", 0.4032, 0.1661, 0.0754], ["C", "2a", 0.4089, 0.7361, 0.8184], ["C", "2a", 0.4398, 0.8769, 0.833], ["H", "2a", 0.014, 0.1007, 0.3304], ["H", "2a", 0.0599, 0.6401, 0.3592], ["H", "2a", 0.1073, 0.1613, 0.0431], ["H", "2a", 0.2002, 0.2475, 0.5978], ["H", "2a", 0.1666, 0.3775, 0.9644], ["H", "2a", 0.2234, 0.4757, 0.6108], ["H", "2a", 0.2761, 0.9917, 0.2867], ["H", "2a", 0.2836, 0.1866, 0.2619], ["H", "2a", 0.3017, 0.7117, 0.8649], ["H", "2a", 0.3073, 0.9262, 0.7467], ["H", "2a", 0.3512, 0.7083, 0.6801], ["H", "2a", 0.3577, 0.1804, 0.9343], ["H", "2a", 0.4251, 0.0662, 0.1004], ["H", "2a", 0.4426, 0.3933, 0.3569], ["H", "2a", 0.4806, 0.9069, 0.9686], ["O", "2a", 0.371, 0.548, 0.1931], ["O", "2a", 0.417, 0.5745, 0.4753], ["O", "2a", 0.4432, 0.8077, 0.2384], ["Br", "2a", 0.0043, 0.4004, 0.1586]], "relaxed_in": "r²SCAN+rVV10", "starting_structure": "a measured one from the Crystallography Open Database"}, "ground_state": {"method": "r²SCAN+rVV10", "program": "dft", "energy_above_hull_meV_per_atom": 184, "magnetic_order": "none"}, "notes_on_the_results": {"notes": ["Electrons, whose edge lies at the zone-boundary point k = (0, 0.5, 0): 50 mₑ at 6° from a, 140 along b and 260 at 6° from the normal to the ab plane, with a harmonic mean of 96. Their density-of-states mass, with all bands and valleys, is 24.2 mₑ. Two bands meet at the edge, to within 5 meV.", "Holes, whose edge lies at the zone-boundary point k = (0, 0, 0.5): 7.83 mₑ at 3° from a, 8.38 along b and 85 at 3° from the normal to the ab plane, with a harmonic mean of 11.6. Their density-of-states mass, with all bands and valleys, is 9.18 mₑ. At the edge's own wavevector, the next band lies 0.11 eV lower. Among the states within 0.1 eV of the edge, that vertical distance falls to zero."], "on_the_method": {"known_error": "We have no test on crystals of molecules or on bands as narrow as its electrons' and holes', whose masses depend strongly on the functional, and whose real carriers often hop as small polarons."}}, "run_times": {"this_property": ["r²SCAN+rVV10 single point with band energies, 6 runs (66 atoms, 20 k-points): from 11 s (bands at 1 k-point) to 2.7 min (bands at 320 k-points) on 16 vCPUs, summing to 8.2 min.", "BoltzTraP2, band interpolation and Boltzmann transport (66 atoms, 6 bands, 241 irreducible k-points): 3 s on 4 vCPUs (AMD EPYC).", "Together these used 2.2 vCPU-hours."]}}